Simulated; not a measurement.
{"formula": "Pd4S", "space_group": "P-42_1c", "property": "relaxed structure and formation energy", "method": {"name": "r²SCAN", "program": "dft", "known_error": "On compounds other than oxides and halides in our tests, it missed measured formation enthalpies by 0.06 eV per atom and volumes by 1.6% on average."}, "notes": ["A learned potential took the relaxation's first steps, and DFT finished it. No distortion of lower symmetry was looked for, except any that an order of spins or orbitals brings, so the crystal may be unstable against one.", "The hull is built from a list of measured and predicted phases of these elements, in the same method. Most of those were relaxed by a learned potential and then loosely by DFT, which in a few left the potential's cell as it was.", "In our tests the cohesive energies of 22 transition metals missed by 0.4 eV per atom on average, and a compound carries its elements' errors in proportion.", "The states at the Fermi level are averaged over about 0.1 eV.", "Our list of phases has no other structure of this formula, so none was compared."], "structure": {"cell": {"a": 5.151, "c": 5.616}, "sites": [["Pd", "8e", 0.1485, 0.2678, 0.3422], ["S", "2a", 0, 0, 0]], "relaxed_in": "r²SCAN", "before_relaxation": {"source": "a calculated one from the Materials Project", "space_group": "P-42_1c", "cell": {"a": 5.155, "c": 5.628}, "sites": [["Pd", "8e", 0.1476, 0.2681, 0.3422], ["S", "2a", 0, 0, 0]]}}, "values": {"formation_energy_eV_per_atom": -0.218, "energy_above_hull_meV_per_atom": 0, "cohesive_energy_eV_per_atom": 4.09, "band_gap_eV": 0.0, "states_at_fermi_level_per_eV_per_atom": 0.49, "unenhanced_sommerfeld_coefficient_mJ_per_K2_per_mol_of_atoms": 1.15, "density_g_per_cm3": 10.2, "volume_Å3_per_atom": 14.9, "magnetic_order": "none", "dimensions_of_bonding": 3, "is_polar": false, "nearest_neighbours_Å": {"Pd–S": 2.34}, "neighbours": {"Pd": "2 S at 2.34 and 2.49 Å (144° apart) and 9 Pd at 2.78 to 2.97 Å", "S": "8 Pd (4 at 2.34 and 4 at 2.49 Å) [SPd₈ triangular dodecahedron]"}, "lowest_mixture_of_other_formulas": [{"formula": "Pd3S", "space_group": "Cmcm", "share_of_atoms": 0.8, "formation_energy_eV_per_atom": -0.27, "structure_is_from": "the Materials Project"}, {"formula": "Pd", "share_of_atoms": 0.2}], "energy_above_that_mixture_meV_per_atom": -2}, "measured": ["The measured enthalpy of formation is −0.14 eV per atom, at 298 K, taken here to be of the form with space group P-42_1c (quoted by Stevanović et al., Physical Review B, 2012).", "A measured enthalpy of formation is usually for about 298 K, and from the elements in their standard states. It includes zero-point motion and the heat that the compound and its elements take up from 0 K, which a calculated formation energy leaves out.", "Measured: density 10.27 g/cm³ (single crystal, 298 K).", "Measured: formation enthalpy -67 kJ/mol (298 K)."], "notes_on_the_results": {"notes": ["The formation energy is relative to fcc Pd (ferromagnetic in r²SCAN, unlike the real metal; the moments lower it by about 10 meV per atom) and orthorhombic S₈.", "The relaxed crystal is itself among the listed phases, one from the Materials Project, and the Materials Project or the COD lists a sample in its space group.", "No lower state came from starting with parallel spins."]}, "run_times": {"relaxation_and_ground_state": ["r²SCAN single point, 5 runs (10 atoms): from 12 s (200 k-points, light settings) to 75 s (200 k-points, spin-polarised, light settings) on 4 vCPUs (Intel Xeon), summing to 3.2 min.", "r²SCAN relaxation (10 atoms, 250 k-points, 6 steps): 2.0 min on 4 vCPUs (Intel Xeon).", "r²SCAN single point with band energies (10 atoms, 288 k-points, bands at 153 k-points): 18 s on 16 vCPUs (Intel Xeon).", "Together these used 25 vCPU-minutes."]}}